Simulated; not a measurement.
{"formula": "Au4ZnIn", "space_group": "P2_1/m", "property": "optical response and colour of a metal", "method": {"name": "r²SCAN", "program": "dft", "known_error": "In our tests on 21 metals, its reflectance near 633 nm missed the measured one by 4 percentage points in the median, but by 19 to 28 in copper, TiN and AuAl₂, and in an earlier test by 38 in VN."}, "notes": ["The spectrum is that of independent particles, without local fields or spin–orbit coupling. The free electrons' damping isn't calculated, but taken as 0.1 eV. The transitions between bands are smeared by 0.1 eV, and their lifetimes, which would smooth peaks and dips, are left out.", "A reflectance is a flat surface's at normal incidence, and the colour is that of its mirror reflection in daylight. They and ε are means over polarisations. The film is free-standing and has that mean ε, and the sunlight is AM1.5G. The sphere is far smaller than the wavelength, and a value for a range is a mean over photon energy.", "r²SCAN puts the filled d bands of Au too high, so any transitions from them begin too low, in a true metal by some tenths of an eV.", "The lowest plasmon is taken as the first energy at which ε₁ rises through zero with an ε₂ under 2, or under 5 if that zero is sharp."], "structure": {"cell": {"a": 5.254, "b": 5.696, "c": 7.515, "beta": 106.59}, "sites": [["Au", "2e", 0.1319, 0.25, 0.3582], ["Au", "2e", 0.2006, 0.25, 0.9971], ["Au", "4f", 0.396, 0.001, 0.7099], ["Zn", "2e", 0.7202, 0.25, 0.0153], ["In", "2e", 0.8504, 0.25, 0.6405]], "relaxed_in": "r²SCAN", "starting_structure": "a calculated one from the Alexandria database"}, "values": {"unscreened_plasma_energy_of_free_electrons_eV": 6.85, "least_unscreened_plasma_energy_over_polarisations_eV": 6.6, "polarisation_of_plasmon_and_onset": "none, as they are those of the mean ε", "lowest_plasmon_eV": null, "interband_onset_eV": null, "reflectance_percent": {"450 nm": 64, "550 nm": 73, "633 nm": 77, "650 nm": 77}, "permittivity_at_633_nm": {"ε1": -19, "ε2": 14}, "interband_ε2": {"0.5 eV": 95, "0.75 eV": 49, "1 eV": 38, "1.25 eV": 28, "1.5 eV": 20, "2 eV": 13, "3 eV": 8.3, "5 eV": 4.4}, "plasmonic_quality_−ε1/ε2_at_633_nm": 1.3, "colour_CIELAB": {"L*": 88, "a*": 1, "b*": 7, "C*": 7}, "sunlight_absorbed_by_an_opaque_piece_percent": 22, "daylight_through_a_10_nm_film_percent": 29, "width_of_hyperbolic_range_eV": 0.0, "absorption_of_a_small_sphere_in_water_um2_per_um3": {"400 to 700 nm": 18, "700 to 1350 nm": 2.5}, "mean_interband_ε2_from_800_to_2500_nm": 41}, "ground_state": {"method": "r²SCAN", "program": "dft", "energy_above_hull_meV_per_atom": 51, "magnetic_order": "none"}, "notes_on_the_results": {"notes": ["The free electrons' plasma energy is 6.85 eV (7.3 along c, 6.6 perpendicular to the bc plane and 6.6 along b). The mean ε₁ first rises through zero at 9.94 eV, but with an ε₂ of 2.2 that is too damped to count as a plasmon. With such a loss a zero counts only if its width is under a fifth of its energy, and this one's width is more than that energy. The mean ε has no plasmon up to 22 eV.", "The mean ε₂ of the transitions between bands is already over 1 at 0.3 eV, the lowest energy that is looked at, so no onset is given.", "At 633 nm, depending on the polarisation, the reflectance runs from 74 to 81%, a contrast of 7 points.", "The absorption of a small sphere of it in water has no strong, clear peak between 0.5 and 5 eV, but rises to 94 μm² per μm³ by 5 eV. The sphere's plasmon needs ε₁ near −3.5 and a small ε₂.", "From 5.81 eV to 6.21 eV, ε₁ is negative for one polarisation and positive for another. But to count as hyperbolic it has to be larger in size than ε₂ in both, and no such range is 0.05 eV wide. Within that stretch it comes nearest at 5.96 eV, where ε is −0.58 + 4.6i along b and 0.06 + 4.3i at 4° from c."]}, "run_times": {"this_property": ["r²SCAN single point with independent-particle optics (12 atoms, 270 k-points, 135-point k-mesh for the optics, 167 bands, k·p interpolation between the k-points): 70 s on 16 vCPUs (Intel Xeon)."]}}